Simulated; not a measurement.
{"material": "amorphous SiO₂/largely crystalline HfO₂ with an oxide layer of 75% Al and 25% Ba", "family": "dipole layers between amorphous silica and largely crystalline hafnia", "design": {"dopant": "Ba", "codopant": "Al", "share": 75}, "added_cations_1e14_per_cm2": {"Al": 5.44, "Ba": 1.81}, "method": "Learned potentials made this structure. NEP89 quenched the two films, and PET-MAD relaxed them, and then, with every mass set to 25 u, melted the middle of the stack at 5000 K, held it at 3200 K for 4.5 ps, cooled it to 1400 K in 9 ps and then to 100 K, and relaxed it. r²SCAN at 500 eV (PAW, Γ point, dipole correction) then relaxed it for up to 12 steps, towards 0.12 eV/Å. Atoms tagged 0 stayed where the potentials put them, and those tagged 2 moved as one body. The undoped stacks' and crystalline oxides' values were calculated beforehand in the DFT code, with the same PAW files. A threshold shift is the vacuum step of a blank, which is the same stack with a layer of HfO₂, less this stack's.", "check_against_measurements": "This method missed its check: for six elements, differences between mean shifts were 0.32 V off, where 0.25 was allowed and predicting no change gives 0.44. That supports a large change's direction, and not its size. The other quantities are unchecked. Measured with Al alone, in other stacks: +40 mV for each 10¹⁴/cm² (Suarez-Segovia et al., IEEE Electron Device Letters), and +0.12 V for 0.56 nm of its oxide (Zheng et al., IEEE Transactions on Electron Devices, 2022). No measured shift was compared for Ba.", "limits": "There is no silicon channel, gate metal or fixed charge, and the layer was put at the interface by hand. The potentials have no explicit long-range electrostatics. PET-MAD's energies favour large dipoles more than r²SCAN's do, so it probably exaggerates differences between layers. The slab's free faces can set its gap. The melt's height is fixed by an assumed volume for each oxide, which the added thickness mostly repeats.", "note": "This is one small glass. Its step scatters from glass to glass by 0.6 to 1.2 V, depending on the layer, so only the mean of many is a prediction. A state's shares are as the DFT code divides it among the atoms, and another division would give other shares.", "zero_of_the_shifts": "The blank only adds HfO₂ to HfO₂, which should shift nothing, yet its vacuum step lies 0.26 ± 0.05 V from that of the stack with no layer, for an unknown cause. So the zero of these shifts is unsure by about that much, and those from the blank were mostly more negative than the measured ones.", "threshold_shift_of_all_cells_V": {"mean": -0.43, "standard_error": 0.08, "cells": 127, "mean_from_the_stack_with_no_layer": -0.165}, "r2SCAN": {"vacuum_step_hafnia_less_silica_eV": -2.378, "slab_gap_eV": 3.574, "highest_filled_state_shares": {"O": 0.94, "Si": 0.04, "Hf": 0.0, "Al": 0.01, "Ba": 0.01}, "lowest_empty_state_shares": {"O": 0.4, "Si": 0.0, "Hf": 0.6, "Al": 0.0, "Ba": 0.0}, "threshold_shift_V": 1.427, "largest_force_left_eV_per_angstrom": 0.081, "dopants": {"Al": {"effective_coordination_number": 4.33, "oxygen_bond_angstrom": 1.793, "share_of_its_oxygens_on_Si": 0.52, "share_of_its_oxygens_on_Hf": 0.65}, "Ba": {"effective_coordination_number": 5.64, "oxygen_bond_angstrom": 2.676, "share_of_its_oxygens_on_Si": 0.92, "share_of_its_oxygens_on_Hf": 0.25}}, "Si_O_Si_bridges": 38, "oxygens_on_one_Si": 20, "O_O_bonds": 0}, "structure_from_the_learned_potentials": {"cell_angstrom": [10.5, 10.5, 29.0], "elements": "O O O O Si O O Si O O O Si O O Si O O Si O O O O O O O O O O Si O Si O Si O O Si O Si O O O O Si O Si O O Si O O Si Si Si O O Si O O O O O Si Si O Si Si O Si Si Si O O O O O O O O O O Hf Hf Hf Hf Hf O Hf O O Hf Hf O O O O O O O O Hf O O O Hf Hf O Hf O O Hf Hf O Hf O O Hf O O O O O O Hf O O Hf Hf Hf O O Hf Hf Hf O Hf O O O O O O O O O O O Al Al O O Ba Al O O O Al O Al Al Ba O O O", "tags": "0100001010110000100011001011011001110111011010101010100011111110001101102121212122212111221212222211221212211112222121111221121121112222111112211111111111111111111", "positions_angstrom": [[1.927, 1.31, 7.788], [10.259, 10.009, 11.889], [3.949, 4.829, 6.017], [0.362, 1.265, 5.667], [1.901, 1.433, 6.155], [4.692, 8.739, 5.533], [8.635, 6.132, 9.453], [2.369, 4.428, 6.147], [6.309, 9.411, 16.445], [0.579, 6.617, 7.591], [9.105, 8.152, 13.578], [8.182, 5.199, 10.734], [9.398, 4.539, 7.368], [5.057, 4.369, 8.218], [8.849, 8.543, 6.213], [2.846, 0.21, 5.641], [2.091, 8.981, 11.378], [0.757, 1.27, 8.904], [10.086, 7.746, 5.491], [2.122, 8.178, 6.012], [0.02, 1.174, 17.627], [9.129, 3.864, 10.982], [7.41, 8.107, 5.58], [7.438, 3.297, 8.593], [5.081, 2.7, 10.124], [5.612, 6.641, 6.826], [4.965, 8.31, 10.091], [4.226, 9.05, 12.685], [5.364, 5.053, 6.787], [8.307, 6.014, 12.109], [1.441, 4.848, 16.047], [6.166, 9.104, 7.651], [8.04, 3.655, 7.116], [1.026, 3.971, 12.131], [0.475, 5.037, 9.694], [8.983, 7.747, 9.379], [9.86, 1.13, 8.1], [0.827, 1.589, 16.239], [3.621, 0.798, 11.369], [0.692, 2.457, 9.967], [2.357, 2.89, 5.593], [6.314, 2.978, 13.842], [0.641, 9.312, 10.723], [6.804, 4.389, 6.306], [0.285, 3.821, 10.744], [1.598, 4.3, 7.602], [6.359, 8.117, 12.629], [5.981, 8.136, 6.343], [6.247, 0.966, 11.634], [1.528, 5.65, 5.392], [5.048, 1.143, 10.602], [9.491, 1.085, 6.513], [6.048, 3.75, 9.349], [8.904, 10.156, 6.061], [3.611, 9.394, 7.839], [0.962, 7.053, 6.074], [2.803, 4.79, 15.289], [10.492, 8.043, 9.97], [8.058, 8.384, 10.54], [1.023, 10.393, 9.625], [6.631, 4.751, 10.488], [7.351, 6.314, 16.036], [4.991, 7.866, 11.698], [8.875, 8.168, 7.787], [4.966, 9.235, 8.73], [0.256, 5.11, 8.106], [4.356, 6.465, 11.953], [6.704, 3.533, 15.354], [3.306, 9.262, 6.239], [3.006, 10.034, 12.204], [5.205, 0.24, 9.301], [8.444, 2.309, 6.293], [2.55, 6.646, 23.546], [6.079, 8.065, 19.863], [2.546, 1.397, 23.549], [0.309, 5.729, 15.231], [6.048, 9.086, 23.604], [4.442, 8.381, 18.065], [4.295, 1.436, 21.594], [2.563, 7.98, 19.583], [9.549, 5.275, 22.074], [4.298, 2.689, 23.178], [0.799, 7.938, 23.176], [7.484, 0.475, 15.815], [7.797, 7.939, 23.176], [4.248, 5.592, 18.039], [0.983, 6.698, 19.276], [9.648, 0.175, 19.856], [7.797, 1.439, 21.594], [0.798, 2.688, 23.177], [0.58, 1.782, 19.55], [2.549, 9.087, 23.608], [5.887, 0.236, 14.433], [0.8, 4.16, 21.788], [0.794, 1.438, 21.592], [2.548, 3.838, 23.606], [9.547, 6.643, 23.546], [7.795, 6.688, 21.592], [2.438, 0.253, 19.774], [5.317, 8.759, 14.737], [6.046, 6.645, 23.546], [9.548, 3.834, 23.6], [3.541, 8.869, 15.607], [2.55, 0.025, 22.079], [9.91, 10.095, 13.808], [6.048, 1.396, 23.549], [6.048, 5.275, 22.075], [5.558, 3.826, 16.392], [9.573, 2.92, 19.79], [7.653, 6.717, 19.447], [4.091, 1.596, 19.479], [7.798, 9.412, 21.788], [6.048, 0.025, 22.079], [9.549, 9.083, 23.6], [6.049, 3.837, 23.603], [7.875, 1.875, 19.496], [4.296, 6.686, 21.589], [8.103, 8.497, 18.562], [8.723, 7.14, 16.099], [2.195, 2.79, 18.998], [9.597, 6.109, 19.737], [4.298, 4.16, 21.789], [4.298, 7.937, 23.176], [2.252, 0.041, 13.523], [6.995, 5.915, 17.617], [7.798, 2.689, 23.177], [2.791, 9.463, 18.111], [6.123, 9.554, 18.455], [4.298, 9.41, 21.79], [6.118, 7.046, 15.294], [4.376, 6.918, 19.499], [9.541, 9.71, 17.964], [9.55, 0.025, 22.077], [0.802, 9.411, 21.79], [2.548, 5.274, 22.076], [7.798, 4.161, 21.787], [6.022, 0.562, 19.947], [2.528, 5.442, 19.983], [6.034, 5.513, 19.964], [0.706, 8.717, 14.883], [2.009, 0.4, 16.416], [9.548, 1.393, 23.549], [0.797, 6.686, 21.592], [1.524, 5.331, 17.676], [7.001, 3.319, 18.742], [4.485, 3.378, 18.867], [2.154, 9.718, 15.048], [6.616, 1.317, 13.239], [7.71, 0.521, 17.932], [8.244, 0.752, 13.746], [3.615, 4.378, 12.971], [10.035, 7.337, 14.973], [7.786, 2.435, 15.883], [7.607, 4.917, 15.182], [0.932, 3.223, 16.225], [2.982, 4.389, 18.578], [9.136, 9.909, 15.967], [5.761, 4.445, 18.08], [8.024, 7.743, 12.202], [9.602, 3.652, 13.826], [4.368, 0.336, 17.998], [0.675, 8.495, 18.078], [0.184, 1.251, 14.804]]}, "structure_after_r2SCAN": {"cell_angstrom": [10.5, 10.5, 29.0], "elements": "O O O O Si O O Si O O O Si O O Si O O Si O O O O O O O O O O Si O Si O Si O O Si O Si O O O O Si O Si O O Si O O Si Si Si O O Si O O O O O Si Si O Si Si O Si Si Si O O O O O O O O O O Hf Hf Hf Hf Hf O Hf O O Hf Hf O O O O O O O O Hf O O O Hf Hf O Hf O O Hf Hf O Hf O O Hf O O O O O O Hf O O Hf Hf Hf O O Hf Hf Hf O Hf O O O O O O O O O O O Al Al O O Ba Al O O O Al O Al Al Ba O O O", "tags": "0100001010110000100011001011011001110111011010101010100011111110001101102121212122212111221212222211221212211112222121111221121121112222111112211111111111111111111", "positions_angstrom": [[1.927, 1.31, 7.788], [10.15, 10.093, 11.8], [3.949, 4.829, 6.017], [0.362, 1.265, 5.667], [1.901, 1.433, 6.155], [4.692, 8.739, 5.533], [8.589, 6.125, 9.425], [2.369, 4.428, 6.147], [6.144, 9.515, 16.332], [0.579, 6.617, 7.591], [8.961, 8.235, 13.485], [8.141, 5.203, 10.706], [9.398, 4.539, 7.368], [5.057, 4.369, 8.218], [8.849, 8.543, 6.213], [2.846, 0.21, 5.641], [1.977, 8.98, 11.406], [0.757, 1.27, 8.904], [10.086, 7.746, 5.491], [2.122, 8.178, 6.012], [-0.166, 1.294, 17.46], [9.094, 3.873, 10.944], [7.41, 8.107, 5.58], [7.438, 3.297, 8.593], [5.034, 2.711, 10.079], [5.612, 6.641, 6.826], [4.903, 8.318, 10.077], [4.131, 9.1, 12.631], [5.364, 5.053, 6.787], [8.252, 6.036, 12.074], [1.267, 4.967, 15.894], [6.166, 9.104, 7.651], [8.04, 3.655, 7.116], [0.959, 3.949, 12.135], [0.462, 5.042, 9.696], [8.919, 7.744, 9.364], [9.86, 1.13, 8.1], [0.664, 1.703, 16.088], [3.537, 0.793, 11.229], [0.679, 2.45, 9.974], [2.357, 2.89, 5.593], [6.144, 3.068, 13.725], [0.56, 9.328, 10.695], [6.804, 4.389, 6.306], [0.255, 3.817, 10.726], [1.598, 4.3, 7.602], [6.249, 8.132, 12.588], [5.981, 8.136, 6.343], [6.164, 0.96, 11.563], [1.528, 5.65, 5.392], [4.984, 1.153, 10.52], [9.491, 1.085, 6.513], [6.039, 3.742, 9.336], [8.904, 10.156, 6.061], [3.611, 9.394, 7.839], [0.962, 7.053, 6.074], [2.664, 4.911, 15.214], [10.407, 8.037, 9.998], [7.946, 8.381, 10.48], [1.016, 10.37, 9.591], [6.594, 4.739, 10.492], [7.208, 6.411, 15.908], [4.886, 7.884, 11.674], [8.875, 8.168, 7.787], [4.966, 9.235, 8.73], [0.256, 5.11, 8.106], [4.214, 6.507, 11.942], [6.531, 3.642, 15.23], [3.306, 9.262, 6.239], [2.919, 10.083, 12.125], [5.209, 0.255, 9.238], [8.444, 2.309, 6.293], [2.327, 6.84, 23.373], [5.873, 8.207, 19.714], [2.323, 1.591, 23.376], [0.157, 5.837, 15.054], [5.825, 9.28, 23.432], [4.25, 8.539, 17.924], [4.072, 1.63, 21.422], [2.345, 8.13, 19.404], [9.326, 5.469, 21.902], [4.075, 2.883, 23.006], [0.576, 8.132, 23.004], [7.305, 0.583, 15.692], [7.574, 8.133, 23.003], [4.041, 5.755, 17.86], [0.763, 6.844, 19.097], [9.44, 0.337, 19.702], [7.574, 1.633, 21.421], [0.575, 2.882, 23.004], [0.38, 1.937, 19.371], [2.326, 9.281, 23.435], [5.708, 0.325, 14.326], [0.577, 4.354, 21.616], [0.571, 1.632, 21.42], [2.326, 4.032, 23.433], [9.324, 6.837, 23.374], [7.572, 6.882, 21.419], [2.225, 0.425, 19.603], [5.139, 8.844, 14.648], [5.823, 6.839, 23.374], [9.325, 4.028, 23.427], [3.359, 8.98, 15.525], [2.328, 0.219, 21.907], [9.72, 10.188, 13.693], [5.825, 1.59, 23.376], [5.825, 5.469, 21.903], [5.366, 3.952, 16.24], [9.372, 3.074, 19.575], [7.451, 6.858, 19.281], [3.881, 1.76, 19.301], [7.575, 9.606, 21.616], [5.825, 0.219, 21.906], [9.326, 9.277, 23.427], [5.826, 4.031, 23.43], [7.67, 2.033, 19.326], [4.073, 6.88, 21.417], [7.908, 8.631, 18.426], [8.592, 7.215, 15.991], [1.981, 2.955, 18.819], [9.384, 6.239, 19.603], [4.075, 4.354, 21.616], [4.075, 8.131, 23.004], [2.202, 0.183, 13.424], [6.82, 6.017, 17.477], [7.576, 2.883, 23.004], [2.598, 9.608, 17.939], [5.924, 9.695, 18.321], [4.075, 9.604, 21.617], [5.968, 7.152, 15.202], [4.159, 7.071, 19.326], [9.344, 9.839, 17.827], [9.327, 0.219, 21.904], [0.579, 9.605, 21.617], [2.326, 5.468, 21.904], [7.575, 4.355, 21.615], [5.807, 0.729, 19.79], [2.318, 5.604, 19.807], [5.811, 5.67, 19.793], [0.555, 8.84, 14.763], [1.85, 0.528, 16.285], [9.326, 1.587, 23.376], [0.574, 6.88, 21.419], [1.302, 5.473, 17.515], [6.763, 3.464, 18.611], [4.264, 3.541, 18.695], [1.998, 9.838, 14.914], [6.453, 1.406, 13.148], [7.519, 0.653, 17.794], [8.078, 0.857, 13.656], [3.5, 4.4, 12.911], [9.896, 7.447, 14.856], [7.6, 2.545, 15.784], [7.446, 5.015, 15.057], [0.754, 3.337, 16.06], [2.771, 4.552, 18.391], [8.952, 10.004, 15.843], [5.547, 4.601, 17.918], [7.898, 7.755, 12.132], [9.436, 3.729, 13.724], [4.172, 0.486, 17.843], [0.454, 8.617, 17.92], [0.046, 1.331, 14.656]]}, "run_times": ["melt and quench of 2 cells with the learned potential PET-MAD, 64 runs (163 atoms): 2,420 to 5,878 s each on 4 vCPUs (AMD EPYC, Intel Xeon).", "r²SCAN relaxation, 127 runs (163 atoms): 106 to 1,000 s each on 16 vCPUs (AMD EPYC, Intel Xeon).", "HSE06 single point, 4 runs (163 atoms): 404 to 1,352 s each on 16 vCPUs (AMD EPYC, Intel Xeon)."]}